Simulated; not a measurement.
{"formula": "MnO", "space_group": "Fm-3m", "property": "the electronic and static permittivities, Born charges and optical vibrations at Γ", "method": {"name": "the dielectric response, starting from the crystal as relaxed in revPBE", "program": "our DFT code", "run_in": "revPBE", "as_run": ["Our DFT code calculated the response to a field and the vibrations at Γ by perturbation theory in revPBE, for the relaxed crystal, in its magnetic order and averaged over that order's domains."], "by_quantity": ["birefringence: revPBE, of the electrons alone, at long wavelengths; in size", "refractive index: revPBE, of the electrons alone, at long wavelengths"], "in_general": "Perturbation theory gives the electronic permittivity and, except in most magnets, the Born charges. Where it can't take the ground state's functional, another stands in. Harmonic vibrations give the ions' part. Against measurements, r²SCAN's electronic permittivity was typically 5% off (HSE06's 2%), at worst 31% high or 66% low, and the top frequency 3%. Across 120 crystals, r²SCAN's static permittivity was typically 4% off below 20, and 21% above. Our DFT code gives the electrons' response and force constants. A repeat uses VASP. Our own scripts take slopes where runs give only forces or Berry phases, impose symmetry and sum rules, find the modes, and apply Gonze and Lee's formulas."}, "notes": ["Our DFT code calculated the response to a field and the vibrations at Γ by perturbation theory in revPBE, for the relaxed crystal, in its magnetic order and averaged over that order's domains."], "values": {"electronic_permittivity": 7.63, "static_permittivity": 53.9, "refractive_index": 2.763, "birefringence": 0, "lowest_optical_vibration_at_Γ_in_cm⁻¹": 161, "highest_vibration_at_Γ_without_the_longitudinal_shift_in_cm⁻¹": 161, "highest_vibration_at_Γ_with_the_longitudinal_shift_in_cm⁻¹": 427}, "structure": {"cell": {"a": 4.475}, "sites": [["Mn", "4a", 0, 0, 0], ["O", "4b", 0.5, 0.5, 0.5]], "relaxed_in": "revPBE", "starting_structure": "a measured one from the Crystallography Open Database"}, "notes_on_the_results": {"notes": ["Electronic permittivity ε∞, with the ions held: 7.63. Well below the gap and above the vibrations, the mean gives a refractive index of 2.763.", "Born charges in e, as means over directions: Mn +2.60, O −2.60.", "Static permittivity, with the ions free and the cell held: 53.9. The ions' part comes from the vibration at 161 cm⁻¹, whose kinetic energy is 77% O and 23% Mn.", "Optical vibrations at Γ, without the longitudinal shift, in cm⁻¹: 161* (×3). Those marked * are infrared-active. With the field that a long polar wave brings, the highest frequency in any direction is 427 cm⁻¹."]}, "run_times": {"this_calculation": ["Our DFT code, revPBE DFPT Γ-point phonons, permittivity and Born charges with their ground state (4 atoms, 338 k-points, 2,704-point k-mesh for the field's response in a reduced basis, spin-polarised): 73 s on 16 vCPUs (AMD EPYC)."]}}